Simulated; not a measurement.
{"material": "amorphous SiO₂/largely crystalline HfO₂ with an oxide layer of 75% Ga and 25% Sn", "family": "dipole layers between amorphous silica and largely crystalline hafnia", "design": {"dopant": "Ga", "codopant": "Sn", "share": 25}, "added_cations_1e14_per_cm2": {"Ga": 5.44, "Sn": 1.81}, "method": "Learned potentials made this structure. NEP89 quenched the two films, and PET-MAD relaxed them, and then, with every mass set to 25 u, melted the middle of the stack at 5000 K, held it at 3200 K for 4.5 ps, cooled it to 1400 K in 9 ps and then to 100 K, and relaxed it. r²SCAN at 500 eV (PAW, Γ point, dipole correction) then relaxed it for up to 12 steps, towards 0.12 eV/Å. Atoms tagged 0 stayed where the potentials put them, and those tagged 2 moved as one body. The undoped stacks' and crystalline oxides' values were calculated beforehand in the DFT code, with the same PAW files. A threshold shift is the vacuum step of a blank, which is the same stack with a layer of HfO₂, less this stack's.", "check_against_measurements": "This method missed its check: for six elements, differences between mean shifts were 0.32 V off, where 0.25 was allowed and predicting no change gives 0.44. That supports a large change's direction, and not its size. The other quantities are unchecked. No measured shift was compared for Ga. No measured shift was compared for Sn.", "limits": "There is no silicon channel, gate metal or fixed charge, and the layer was put at the interface by hand. The potentials have no explicit long-range electrostatics. PET-MAD's energies favour large dipoles more than r²SCAN's do, so it probably exaggerates differences between layers. The slab's free faces can set its gap. The melt's height is fixed by an assumed volume for each oxide, which the added thickness mostly repeats.", "note": "This is one small glass. Its step scatters from glass to glass by 0.6 to 1.2 V, depending on the layer, so only the mean of many is a prediction. A state's shares are as the DFT code divides it among the atoms, and another division would give other shares.", "zero_of_the_shifts": "The blank only adds HfO₂ to HfO₂, which should shift nothing, yet its vacuum step lies 0.26 ± 0.05 V from that of the stack with no layer, for an unknown cause. So the zero of these shifts is unsure by about that much, and those from the blank were mostly more negative than the measured ones.", "threshold_shift_of_all_cells_V": {"mean": 0.078, "standard_error": 0.067, "cells": 119, "mean_from_the_stack_with_no_layer": 0.344}, "r2SCAN": {"vacuum_step_hafnia_less_silica_eV": -1.631, "slab_gap_eV": 3.538, "highest_filled_state_shares": {"Si": 0.0, "O": 0.94, "Hf": 0.06, "Sn": 0.0, "Ga": 0.0}, "lowest_empty_state_shares": {"Si": 0.02, "O": 0.56, "Hf": 0.09, "Sn": 0.19, "Ga": 0.14}, "threshold_shift_V": -0.282, "largest_force_left_eV_per_angstrom": 0.104, "dopants": {"Ga": {"effective_coordination_number": 4.1, "oxygen_bond_angstrom": 1.866, "share_of_its_oxygens_on_Si": 0.4, "share_of_its_oxygens_on_Hf": 0.55}, "Sn": {"effective_coordination_number": 5.07, "oxygen_bond_angstrom": 2.048, "share_of_its_oxygens_on_Si": 0.18, "share_of_its_oxygens_on_Hf": 0.73}}, "Si_O_Si_bridges": 41, "oxygens_on_one_Si": 15, "O_O_bonds": 0}, "structure_from_the_learned_potentials": {"cell_angstrom": [10.5, 10.5, 29.0], "elements": "Si Si O O O O Si Si O Si Si Si O O Si O O O O O Si Si Si O Si Si O O Si Si O Si O O O O O Si Si O O O O O O O O O O O Si O Si O O O Si O O O Si O O O O O O O O Si Si O O O O O O O O Hf Hf O Hf Hf O O Hf O O Hf Hf O O O Hf O O O O O O O Hf O O Hf Hf Hf Hf O O Hf Hf O O O Hf Hf O O O O O O Hf O O Hf Hf O O O O Hf O O Hf O O O Hf O Hf O O O O Sn O Ga O O O Ga Ga O O O Ga Ga Ga O O Sn O", "tags": "010100010111011111010101011000001110111100011011101101011010000110011010122222112222222112211212121211111112222112212221112122121212211111221111111111111111111111111", "positions_angstrom": [[0.085, 1.847, 6.498], [1.112, 8.195, 9.548], [5.733, 1.923, 9.16], [9.237, 4.351, 15.006], [9.48, 2.924, 5.867], [9.494, 8.159, 6.438], [8.336, 3.964, 6.494], [1.93, 9.873, 12.144], [6.788, 7.422, 6.208], [3.042, 4.172, 11.265], [6.753, 1.677, 10.4], [10.313, 2.954, 14.728], [6.843, 3.628, 5.919], [0.659, 9.689, 13.238], [4.87, 6.582, 11.137], [1.436, 4.362, 11.649], [6.197, 5.632, 11.438], [9.019, 0.739, 12.219], [8.656, 5.58, 6.389], [8.809, 9.316, 10.338], [0.212, 9.227, 6.789], [7.834, 1.338, 16.094], [4.4, 2.756, 8.766], [2.832, 7.631, 14.461], [8.275, 7.118, 6.87], [8.836, 7.752, 9.887], [1.668, 8.94, 10.86], [4.267, 8.167, 5.427], [3.259, 9.254, 6.177], [3.869, 7.798, 8.545], [1.657, 8.867, 6.066], [5.261, 3.991, 6.18], [6.456, 6.278, 15.982], [8.102, 7.104, 11.123], [5.316, 8.729, 14.53], [4.216, 2.88, 5.555], [3.342, 9.598, 12.86], [5.371, 2.972, 12.897], [7.689, 5.938, 12.118], [3.444, 3.235, 9.988], [1.594, 2.156, 5.949], [10.28, 0.24, 6.302], [2.362, 7.375, 8.973], [4.826, 7.665, 9.888], [1.68, 0.931, 11.801], [8.092, 7.309, 8.49], [8.237, 1.793, 9.735], [3.905, 3.627, 12.533], [7.522, 6.399, 13.683], [3.715, 9.208, 7.747], [10.319, 4.025, 11.683], [6.726, 0.195, 11.056], [5.203, 6.975, 6.106], [6.94, 0.174, 15.359], [8.313, 3.641, 8.074], [7.782, 9.074, 12.916], [8.111, 10.048, 11.645], [0.012, 2.103, 8.1], [10.374, 7.206, 9.864], [4.516, 6.73, 7.546], [3.172, 1.799, 6.226], [5.078, 5.465, 5.48], [3.427, 1.845, 7.837], [8.988, 4.91, 12.032], [10.079, 3.466, 10.202], [3.462, 0.288, 5.67], [4.916, 3.97, 7.792], [1.079, 4.073, 15.137], [6.298, 2.724, 11.569], [9.313, 2.744, 8.968], [4.016, 8.324, 13.641], [0.502, 9.185, 8.408], [10.264, 2.971, 13.016], [4.264, 4.299, 21.761], [1.788, 2.544, 23.518], [4.596, 6.049, 23.572], [9.846, 2.542, 23.573], [1.788, 6.046, 23.519], [3.438, 5.78, 16.211], [9.387, 9.56, 17.845], [3.154, 9.546, 22.045], [7.036, 9.548, 23.517], [5.742, 7.795, 23.147], [0.49, 4.291, 23.148], [4.264, 0.797, 21.761], [1.736, 7.797, 21.56], [0.489, 7.793, 23.147], [3.69, 10.19, 16.076], [8.051, 2.574, 19.897], [0.492, 0.792, 23.148], [8.404, 9.545, 22.045], [5.54, 8.17, 17.705], [2.772, 5.99, 19.945], [9.516, 0.794, 21.76], [7.237, 4.532, 15.464], [6.987, 7.792, 21.56], [0.287, 0.637, 17.548], [1.788, 9.544, 23.518], [0.363, 9.253, 19.215], [7.038, 6.048, 23.52], [8.121, 5.991, 19.988], [2.735, 0.839, 18.102], [6.861, 4.26, 19.374], [6.184, 3.959, 13.91], [2.884, 2.561, 19.968], [1.717, 7.672, 19.47], [1.433, 4.266, 19.535], [3.153, 6.048, 22.046], [5.739, 0.795, 23.148], [4.596, 9.545, 23.572], [7.034, 2.544, 23.517], [1.793, 0.525, 16.203], [4.186, 9.632, 18.237], [9.847, 6.043, 23.57], [1.736, 4.296, 21.562], [5.675, 9.68, 19.664], [8.403, 2.542, 22.046], [8.404, 6.043, 22.045], [4.594, 2.549, 23.573], [6.772, 2.583, 16.145], [5.764, 6.171, 19.276], [8.107, 0.714, 17.607], [9.514, 4.291, 21.761], [8.223, 9.713, 19.712], [3.154, 2.548, 22.045], [6.986, 0.795, 21.561], [5.316, 0.909, 17.752], [5.739, 4.297, 23.149], [1.246, 0.874, 19.465], [6.984, 4.297, 21.562], [0.343, 2.6, 19.553], [1.736, 0.798, 21.56], [9.515, 7.794, 21.758], [6.846, 7.932, 19.421], [4.644, 7.368, 12.509], [0.317, 5.996, 19.191], [6.872, 0.939, 19.411], [9.142, 1.92, 15.361], [4.265, 7.797, 21.759], [9.846, 9.543, 23.572], [4.092, 2.592, 18.315], [2.408, 3.85, 17.857], [7.229, 8.267, 14.576], [2.924, 9.428, 19.9], [5.592, 2.572, 19.675], [10.349, 6.991, 13.869], [2.89, 7.961, 17.801], [5.005, 6.211, 17.386], [0.904, 1.604, 14.704], [2.202, 7.424, 16.141], [8.935, 8.94, 15.688], [1.127, 9.155, 15.973], [8.445, 7.729, 18.077], [0.17, 1.058, 12.813], [9.158, 6.032, 18.405], [3.593, 5.632, 10.874], [5.301, 4.204, 17.769], [0.636, 6.505, 16.602], [10.462, 8.63, 14.593], [0.028, 5.727, 15.092], [2.701, 4.095, 16.052], [5.056, 1.57, 13.641], [3.57, 2.418, 16.084], [5.087, 1.036, 15.51], [8.083, 4.697, 17.68]]}, "structure_after_r2SCAN": {"cell_angstrom": [10.5, 10.5, 29.0], "elements": "Si Si O O O O Si Si O Si Si Si O O Si O O O O O Si Si Si O Si Si O O Si Si O Si O O O O O Si Si O O O O O O O O O O O Si O Si O O O Si O O O Si O O O O O O O O Si Si O O O O O O O O Hf Hf O Hf Hf O O Hf O O Hf Hf O O O Hf O O O O O O O Hf O O Hf Hf Hf Hf O O Hf Hf O O O Hf Hf O O O O O O Hf O O Hf Hf O O O O Hf O O Hf O O O Hf O Hf O O O O Sn O Ga O O O Ga Ga O O O Ga Ga Ga O O Sn O", "tags": "010100010111011111010101011000001110111100011011101101011010000110011010122222112222222112211212121211111112222112212221112122121212211111221111111111111111111111111", "positions_angstrom": [[0.085, 1.847, 6.498], [1.109, 8.194, 9.533], [5.733, 1.923, 9.16], [9.283, 4.422, 14.802], [9.48, 2.924, 5.867], [9.494, 8.159, 6.438], [8.336, 3.964, 6.494], [2.025, 9.983, 11.996], [6.788, 7.422, 6.208], [3.052, 4.257, 11.2], [6.76, 1.729, 10.39], [10.375, 3.068, 14.51], [6.843, 3.628, 5.919], [0.875, 9.864, 13.224], [4.925, 6.627, 11.094], [1.458, 4.502, 11.56], [6.235, 5.658, 11.374], [9.082, 0.687, 12.225], [8.656, 5.58, 6.389], [8.798, 9.372, 10.264], [0.212, 9.227, 6.789], [7.913, 1.49, 15.821], [4.4, 2.756, 8.766], [2.794, 7.931, 14.253], [8.275, 7.118, 6.87], [8.84, 7.801, 9.852], [1.635, 8.954, 10.839], [4.267, 8.167, 5.427], [3.259, 9.254, 6.177], [3.869, 7.798, 8.545], [1.657, 8.867, 6.066], [5.261, 3.991, 6.18], [6.451, 6.524, 15.754], [8.083, 7.184, 11.084], [5.335, 8.938, 14.384], [4.216, 2.88, 5.555], [3.503, 9.72, 12.562], [5.364, 3.086, 12.784], [7.724, 5.978, 12.034], [3.452, 3.269, 9.974], [1.594, 2.156, 5.949], [10.28, 0.24, 6.302], [2.362, 7.375, 8.973], [4.851, 7.726, 9.87], [1.722, 1.014, 11.59], [8.092, 7.309, 8.49], [8.266, 1.819, 9.777], [3.878, 3.726, 12.496], [7.615, 6.387, 13.62], [3.715, 9.208, 7.747], [10.362, 4.126, 11.552], [6.734, 0.267, 11.078], [5.203, 6.975, 6.106], [7.012, 0.327, 15.098], [8.313, 3.641, 8.074], [7.765, 9.051, 12.812], [8.118, 10.072, 11.598], [0.012, 2.103, 8.1], [10.366, 7.216, 9.865], [4.516, 6.73, 7.546], [3.172, 1.799, 6.226], [5.078, 5.465, 5.48], [3.427, 1.845, 7.837], [9.035, 4.992, 11.904], [10.136, 3.536, 10.101], [3.462, 0.288, 5.67], [4.916, 3.97, 7.792], [1.145, 4.22, 14.828], [6.325, 2.856, 11.485], [9.313, 2.744, 8.968], [4.074, 8.486, 13.466], [0.502, 9.185, 8.408], [10.277, 3.028, 12.813], [4.352, 4.489, 21.418], [1.875, 2.733, 23.176], [4.684, 6.238, 23.23], [9.934, 2.731, 23.23], [1.875, 6.236, 23.176], [3.481, 5.935, 15.834], [9.533, 9.723, 17.503], [3.241, 9.735, 21.703], [7.124, 9.737, 23.174], [5.829, 7.984, 22.804], [0.578, 4.48, 22.805], [4.352, 0.986, 21.419], [1.824, 7.986, 21.217], [0.577, 7.982, 22.804], [3.701, 10.306, 15.822], [8.134, 2.769, 19.555], [0.58, 0.981, 22.805], [8.492, 9.734, 21.702], [5.662, 8.391, 17.398], [2.883, 6.168, 19.608], [9.604, 0.983, 21.418], [7.261, 4.737, 15.275], [7.074, 7.982, 21.217], [0.349, 0.895, 17.29], [1.875, 9.734, 23.176], [0.486, 9.424, 18.892], [7.126, 6.237, 23.177], [8.212, 6.173, 19.642], [2.809, 1.019, 17.801], [6.937, 4.467, 19.024], [6.128, 4.078, 13.809], [2.964, 2.762, 19.618], [1.805, 7.858, 19.165], [1.545, 4.476, 19.189], [3.24, 6.238, 21.703], [5.827, 0.984, 22.805], [4.683, 9.734, 23.229], [7.122, 2.734, 23.174], [1.826, 0.626, 15.947], [4.288, 9.806, 17.95], [9.935, 6.232, 23.227], [1.824, 4.485, 21.22], [5.77, 9.89, 19.357], [8.491, 2.732, 21.704], [8.491, 6.232, 21.702], [4.681, 2.738, 23.231], [6.916, 2.757, 15.941], [5.827, 6.379, 18.966], [8.193, 0.829, 17.313], [9.602, 4.48, 21.419], [8.33, 9.879, 19.41], [3.241, 2.737, 21.702], [7.074, 0.984, 21.218], [5.386, 1.065, 17.418], [5.826, 4.486, 22.806], [1.319, 1.137, 19.15], [7.071, 4.486, 21.22], [0.413, 2.851, 19.234], [1.824, 0.987, 21.218], [9.602, 7.983, 21.415], [6.954, 8.13, 19.085], [4.732, 7.386, 12.492], [0.42, 6.204, 18.905], [6.98, 1.126, 19.074], [9.259, 1.967, 15.097], [4.353, 7.986, 21.416], [9.934, 9.732, 23.229], [4.175, 2.786, 17.948], [2.498, 4.045, 17.496], [7.212, 8.319, 14.501], [3.037, 9.567, 19.567], [5.682, 2.764, 19.293], [10.432, 7.122, 13.612], [3.073, 7.994, 17.494], [4.956, 6.455, 17.124], [1.028, 1.774, 14.486], [2.205, 7.504, 15.894], [8.962, 9.064, 15.439], [1.031, 9.258, 15.936], [8.556, 7.912, 17.767], [0.245, 1.147, 12.648], [9.283, 6.233, 18.068], [3.642, 5.697, 10.809], [5.374, 4.442, 17.41], [0.618, 6.604, 16.332], [10.494, 8.734, 14.393], [0.05, 5.815, 14.796], [2.806, 4.224, 15.671], [5.078, 1.626, 13.411], [3.707, 2.582, 15.785], [5.147, 1.085, 15.251], [8.17, 4.92, 17.353]]}, "run_times": ["melt and quench of 2 cells with the learned potential PET-MAD, 64 runs (165 atoms): 4,170 to 7,216 s each on 4 vCPUs (AMD EPYC).", "r²SCAN relaxation, 128 runs (165 atoms): 129 to 1,462 s each on 16 vCPUs (AMD EPYC, Intel Xeon).", "HSE06 single point, 4 runs (165 atoms): 573 to 1,313 s each on 16 vCPUs (AMD EPYC, Intel Xeon)."]}